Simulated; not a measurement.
{"formula": "In2AlAsSe3", "space_group": "Cm", "property": "electronic permittivity and Born charges", "method": {"name": "HSE06 perturbation theory, with the ions held, on the structure from r²SCAN+rVV10", "program": "dft", "known_error": "In our tests of HSE06 on 19 crystals without moments, the electronic permittivity was typically 2% from the measured one, and at worst 35% too low."}, "notes": ["Those differ slightly, which adds to the error of any difference between the runs, and can by itself fail a check.", "The indices and the reflectance, at normal incidence, hold well below the gap and above the vibrations, and the polarisability is by Clausius and Mossotti's relation. A single permittivity is a mean over directions, and the single index and the reflectance follow from the mean electronic permittivity. The principal indices are listed lowest first, and the birefringence is their spread.", "Tensors have x along a and y in the plane of a and b, and a Born tensor is that of the atom at its site's listed position, with a row for each direction of the field. An element's sites are numbered in the structure's order.", "The structure's stability wasn't tested in HSE06."], "caution": "Some of these results are doubtful; see the notes after them.", "values": {"electronic_permittivity": 7.03, "refractive_index": 2.65, "principal_refractive_indices": [2.619, 2.646, 2.691], "birefringence": 0.073, "reflectance_below_the_gap": 0.205, "electronic_polarisability_Å3_per_formula_unit": 30.4, "electronic_permittivity_tensor": [[6.92, 0, -0.14], [0, 7.0, 0], [-0.14, 0, 7.18]], "born_charges_e": [{"site": "In1", "mean": 2.68, "tensor": [[2.5, 0, -0.61], [0, 2.76, 0], [0.45, 0, 2.79]]}, {"site": "In2", "mean": 2.69, "tensor": [[3.05, 0, 0.04], [0, 2.82, 0], [-0.2, 0, 2.2]]}, {"site": "Al", "mean": 2.34, "tensor": [[2.08, 0, 0.7], [0, 2.54, 0], [-0.61, 0, 2.41]]}, {"site": "As", "mean": -1.9, "tensor": [[-1.64, 0, -0.04], [0, -2.28, 0], [0.03, 0, -1.8]]}, {"site": "Se1", "mean": -1.77, "tensor": [[-2.72, 0, 0], [0, -0.96, 0], [0.41, 0, -1.63]]}, {"site": "Se2", "mean": -2.08, "tensor": [[-0.99, 0, 0.37], [0, -2.45, 0], [0.41, 0, -2.81]]}, {"site": "Se3", "mean": -1.96, "tensor": [[-2.28, 0, -0.45], [0, -2.44, 0], [-0.5, 0, -1.16]]}]}, "structure": {"cell": {"a": 13.566, "b": 4.05, "c": 7.021, "beta": 99.1}, "sites": [["In", "2a", 0, 0, 0], ["In", "2a", 0.2593, 0, 0.727], ["Al", "2a", 0.4927, 0, 0.4939], ["As", "2a", 0.0625, 0, 0.6678], ["Se", "2a", 0.3204, 0, 0.4061], ["Se", "2a", 0.5778, 0, 0.211], ["Se", "2a", 0.8061, 0, 0.9679]], "relaxed_in": "r²SCAN+rVV10", "starting_structure": "a calculated one, made by putting other elements into a structure from the Materials Project or the Crystallography Open Database and relaxing it with the learned potential PET-OMat"}, "ground_state": {"method": "r²SCAN+rVV10", "program": "dft", "energy_above_hull_meV_per_atom": 34, "magnetic_order": "none"}, "notes_on_the_results": {"notes": ["The field's first k-mesh was too coarse, so HSE06's response is from a finer one.", "Where the gap without exact exchange is narrow or closed, as it is here, HSE06's electronic permittivity can be far off.", "The remaining notes are on the crystal's structure and ground state.", "At its size, the gap in r²SCAN+rVV10 is typically 20 to 40% too narrow, by our tests, and can be under half the real one."]}, "run_times": {"this_property": ["HSE06 single point (7 atoms, 48 k-points): 31 s on 16 vCPUs (Intel Xeon).", "HSE06 DFPT permittivity and Born charges with their ground state (7 atoms, 48 k-points): 18 min on 16 vCPUs (Intel Xeon).", "r²SCAN DFPT permittivity and Born charges with their ground state (7 atoms, 48 k-points): 93 s on 16 vCPUs (Intel Xeon).", "r²SCAN DFPT permittivity and Born charges with their ground state (7 atoms, 128 k-points, further k-points of its own for the field's response): 8.3 min on 4 vCPUs (Intel Xeon Platinum 8488C).", "HSE06 DFPT permittivity and Born charges with their ground state (7 atoms, 225 k-points, further k-points of its own for the field's response): 7.1 min on 32 vCPUs (Intel Xeon).", "Together these used 9.8 vCPU-hours."]}}